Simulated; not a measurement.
{"formula": "In2MoO6", "space_group": "P4_2/mnm", "property": "relaxed structure and formation energy", "method": {"name": "r²SCAN", "program": "dft", "known_error": "On oxides and halides in our tests, it missed measured formation enthalpies by 0.07 eV per atom and volumes by 1% on average. Its competing phases and elements may have used any of our builds. Put on one zero, their energies agreed within 0.13 meV per atom in nine of ten, but about one magnetic run in fifty ended in another state."}, "notes": ["A learned potential took the relaxation's first steps, and DFT finished it. No distortion of lower symmetry was looked for, except any that an order of spins or orbitals brings, so the crystal may be unstable against one.", "The hull is built from a list of measured and predicted phases of these elements, in the same method. Most of those were relaxed by a learned potential and then loosely by DFT, which in a few left the potential's cell as it was.", "In our tests the cohesive energies of 22 transition metals missed by 0.4 eV per atom on average, and a compound carries its elements' errors in proportion.", "A label such as O1 counts that element's sites, in the structure's order.", "The formation energy is relative to tetragonal In, bcc Mo and O₂ molecules.", "Our list of phases has no other structure of this formula, so none was compared.", "The gap in r²SCAN is typically 20 to 30% too narrow, by our tests."], "structure": {"cell": {"a": 4.815, "c": 9.549}, "sites": [["In", "4e", 0, 0, 0.3354], ["Mo", "2a", 0, 0, 0], ["O", "4f", 0.2827, 0.2827, 0], ["O", "8j", 0.3118, 0.3118, 0.3505]], "relaxed_in": "r²SCAN", "before_relaxation": {"source": "a calculated one from the Alexandria database", "space_group": "P4_2/mnm", "cell": {"a": 4.887, "c": 9.69}, "sites": [["In", "4e", 0, 0, 0.3355], ["Mo", "2a", 0, 0, 0], ["O", "4f", 0.284, 0.284, 0], ["O", "8j", 0.3123, 0.3123, 0.3498]]}}, "values": {"formation_energy_eV_per_atom": -1.893, "energy_above_hull_meV_per_atom": 79, "cohesive_energy_eV_per_atom": 4.95, "band_gap_eV": 1.34, "gap_is_direct": true, "least_direct_gap_eV": 1.34, "density_g_per_cm3": 6.33, "volume_Å3_per_atom": 12.3, "magnetic_order": "none", "dimensions_of_bonding": 3, "is_polar": false, "nearest_neighbours_Å": {"Mo–O": 1.92, "In–O": 2.13}, "neighbours": {"In": "6 O (2 at 2.13, 2 at 2.16 and 2 at 2.19 Å) [InO₆ octahedron, angles 72 to 101°]", "Mo": "6 O (4 at 1.92 and 2 at 1.93 Å) [MoO₆ octahedron, angles 84 to 96°]", "O1": "1 Mo at 1.93 Å and 2 In at 2.16 Å", "O2": "1 Mo at 1.92 Å and 2 In at 2.13 and 2.19 Å"}, "shortest_distances_of_other_pairs_Å": {"In–In": 3.14, "In–Mo": 3.2}, "lowest_mixture_of_other_formulas": [{"formula": "In2Mo3O12", "space_group": "P2_1/c", "share_of_atoms": 0.63, "formation_energy_eV_per_atom": -2.044, "structure_is_from": "the Materials Project"}, {"formula": "In2O3", "space_group": "Ia-3", "share_of_atoms": 0.37, "formation_energy_eV_per_atom": -1.851, "structure_is_from": "the Materials Project"}], "energy_above_that_mixture_meV_per_atom": 79}, "notes_on_the_results": {"notes": ["Through its 6 O, In shares edges with 1 In and 1 Mo, and corners with 4 In (In–O–In 122°) and 4 Mo. Through its 6 O, Mo shares edges with 2 In, and corners with 8 In.", "No moments survive from a start with parallel spins.", "The band gap is direct, at Γ."]}, "run_times": {"relaxation_and_ground_state": ["The learned potential PET-MAD, first guess at the structure, which DFT may not use (18 atoms): 11 s on 4 vCPUs (Intel Xeon).", "r²SCAN single point, 2 runs (18 atoms): 10 s (192 k-points) and 13 s (75 k-points, spin-polarised) on 4 vCPUs.", "r²SCAN relaxation (18 atoms, 75 k-points, 5 steps): 9 s on 4 vCPUs (AMD EPYC 9R45).", "r²SCAN single point with band energies, 2 runs (18 atoms, 75 k-points): 6 s (bands at 3 k-points) and 12 s (bands at 45 k-points) on 4 vCPUs (AMD EPYC).", "Together these used 4.1 vCPU-minutes."]}}